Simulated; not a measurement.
{"formula": "C12H10Cd2N16", "space_group": "P-1", "property": "Bader charges", "method": {"name": "r²SCAN+rVV10, with Bader's analysis of the density", "program": "our DFT code", "known_error": "In our tests on over 100 crystals, our DFT code's and VASP's mean charges of an element differed by 0.01 e in the median, and by about 0.3 e at most, in perchlorates, where our DFT code's match a calculation with all the electrons."}, "notes": ["Sites are numbered by element in the order of the structure's list, and are given only where an element's atoms differ by 0.05 e or more.", "A Bader charge is not an oxidation state: in a salt it's usually smaller, and in an alloy it also counts how the atoms share the space.", "Our own script averages the atoms' charges, and gives any maximum of the density on a bond between two like atoms of a non-metal or metalloid to those atoms.", "The remaining notes are on the crystal's structure and ground state.", "r²SCAN makes azides too stable beside N₂. So an azide can seem stable though the real one would release energy by giving off N₂.", "The gap in r²SCAN+rVV10 is typically 20 to 30% too narrow, by our tests."], "values": {"mean_charges_e": {"Cd": 1.3, "C": 0.3, "N": -0.45, "H": 0.1}, "charges_of_unlike_sites_e": {"C1": 0.68, "C2": 0.56, "C3": -0.01, "C4": -0.01, "C5": 0.59, "C6": -0.01, "N1": -0.84, "N2": -0.43, "N3": -0.23, "N4": -0.08, "N5": -1.33, "N6": -0.07, "N7": -0.23, "N8": -0.42}, "mean_basin_volumes_Å3": {"Cd": 15.7, "C": 9.5, "N": 14.6, "H": 6.1}}, "structure": {"cell": {"a": 6.53, "b": 7.646, "c": 9.653, "alpha": 81.24, "beta": 88.71, "gamma": 69.08}, "sites": [["Cd", "2i", 0.2088, 0.1064, 0.4472], ["C", "2i", 0.0922, 0.5451, 0.3385], ["C", "2i", 0.1777, 0.4583, 0.2157], ["C", "2i", 0.2027, 0.5697, 0.0932], ["C", "2i", 0.2709, 0.4854, 0.9744], ["C", "2i", 0.287, 0.1909, 0.1097], ["C", "2i", 0.3108, 0.2936, 0.9822], ["N", "2i", 0.0426, 0.449, 0.4467], ["N", "2i", 0.0565, 0.9908, 0.6419], ["N", "2i", 0.1277, 0.9646, 0.7599], ["N", "2i", 0.1936, 0.9437, 0.8732], ["N", "2i", 0.2233, 0.2707, 0.2239], ["N", "2i", 0.4576, 0.4335, 0.6572], ["N", "2i", 0.4699, 0.2936, 0.6207], ["N", "2i", 0.4785, 0.1479, 0.5842], ["H", "2i", 0.0657, 0.6945, 0.3362], ["H", "2i", 0.1658, 0.7202, 0.0902], ["H", "2i", 0.2914, 0.5677, 0.877], ["H", "2i", 0.3193, 0.0401, 0.1198], ["H", "2i", 0.359, 0.2225, 0.8916]], "relaxed_in": "r²SCAN+rVV10", "starting_structure": "a measured one from the Crystallography Open Database"}, "ground_state": {"method": "r²SCAN+rVV10", "program": "our DFT code", "energy_above_hull_meV_per_atom": 335, "magnetic_order": "none"}, "notes_on_the_results": {"notes": ["The remaining notes are on the crystal's structure and ground state.", "Its volume ends 6% smaller than in the measured structure from which it began. The calculation leaves out thermal and zero-point expansion."]}, "run_times": {"this_property": ["Our DFT code, r²SCAN+rVV10 single point with Bader charges (40 atoms, 96 k-points): 40 s on 16 vCPUs (AMD EPYC)."]}}